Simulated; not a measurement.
{"formula": "Pd2PtSn4", "space_group": "R-3m", "property": "optical response and colour of a metal", "method": {"name": "r²SCAN", "program": "dft", "known_error": "In our tests on 21 metals, its reflectance near 633 nm missed the measured one by 4 percentage points in the median, but by 19 to 28 in copper, TiN and AuAl₂, and in an earlier test by 38 in VN."}, "notes": ["The spectrum is that of independent particles, without local fields or spin–orbit coupling. The free electrons' damping isn't calculated, but taken as 0.1 eV. The transitions between bands are smeared by 0.1 eV, and their lifetimes, which would smooth peaks and dips, are left out.", "A reflectance is a flat surface's at normal incidence, and the colour is that of its mirror reflection in daylight. They and ε are means over polarisations. The film is free-standing and has that mean ε, and the sunlight is AM1.5G. The sphere is far smaller than the wavelength, and a value for a range is a mean over photon energy. The dip is the lowest clear local minimum from 390 to 750 nm, and its place is only rough.", "The lowest plasmon is taken as the first energy at which ε₁ rises through zero with an ε₂ under 2, or under 5 if that zero is sharp. The strongest peak of energy loss can lie far higher. Over 8 eV ε₁ often grazes zero, so the plasmon can be many eV wide, and another zero could have counted. Its energy hasn't been tested against measurement."], "values": {"unscreened_plasma_energy_of_free_electrons_eV": 6.37, "least_unscreened_plasma_energy_over_polarisations_eV": 4.97, "polarisation_of_plasmon_and_onset": "across c", "lowest_plasmon_eV": 14.05, "interband_onset_eV": null, "reflectance_percent": {"450 nm": 62, "550 nm": 60, "633 nm": 57, "650 nm": 57}, "permittivity_at_633_nm": {"ε1": -2.8, "ε2": 20}, "dip_in_reflectance": {"wavelength_nm": 650, "reflectance_percent": 57}, "interband_ε2": {"0.5 eV": 34, "0.75 eV": 28, "1 eV": 37, "1.25 eV": 28, "1.5 eV": 20, "2 eV": 20, "3 eV": 13, "5 eV": 6.7}, "plasmonic_quality_−ε1/ε2_at_633_nm": 0.14, "colour_CIELAB": {"L*": 82, "a*": -1, "b*": -2, "C*": 2}, "sunlight_absorbed_by_an_opaque_piece_percent": 34, "daylight_through_a_10_nm_film_percent": 21, "width_of_hyperbolic_range_eV": 0.0, "absorption_of_a_small_sphere_in_water_um2_per_um3": {"400 to 700 nm": 13, "700 to 1350 nm": 5.0}, "mean_interband_ε2_from_800_to_2500_nm": 29}, "structure": {"cell": {"a": 4.269, "c": 28.186}, "sites": [["Pd", "6c", 0, 0, 0.0977], ["Pt", "3a", 0, 0, 0], ["Sn", "6c", 0, 0, 0.1987], ["Sn", "6c", 0, 0, 0.3785]], "relaxed_in": "r²SCAN", "starting_structure": "a calculated one from the Alexandria database"}, "ground_state": {"method": "r²SCAN", "program": "dft", "energy_above_hull_meV_per_atom": 24, "magnetic_order": "none"}, "notes_on_the_results": {"notes": ["The free electrons' plasma energy is 6.37 eV (7.0 across c and 5.0 along c). The plasmon is given for light polarised across c, where the crystal conducts best. With the transitions between bands, the lowest plasmon lies at 14.05 eV, where that polarisation's ε₁ rises through zero and ε₂, with the free electrons' part, is 1.0.", "Up to 8 eV, the mean ε₂ of the transitions between bands has a local peak of 37 at 1.0 eV. For light polarised across c, the ε₂ of the transitions between bands is already over 1 at 0.3 eV, the lowest energy that is looked at, so no onset is given. A clear window, in which it stays under 1 just above the plasmon, is looked for only where the plasmon lies under 5 eV.", "At 633 nm, by axis, ε is −7.8 + 22i across c and 7.2 + 16i along c. Depending on the polarisation, it reflects 63% across c and 45% along c, a contrast of 18 points.", "The absorption of a small sphere of it in water has no strong, clear peak between 0.5 and 5 eV, but rises to 76 μm² per μm³ by 5 eV. The sphere's plasmon needs ε₁ near −3.5 and a small ε₂.", "From 1.54 eV to 2.96 eV, ε₁ is negative for one polarisation and positive for another. But to count as hyperbolic it has to be larger in size than ε₂ in both, and no such range is 0.05 eV wide. Within that stretch it comes nearest at 1.91 eV, where ε is −8.4 + 21i across c and 6.1 + 15i along c."]}, "run_times": {"this_property": ["r²SCAN single point with independent-particle optics (7 atoms, 400 k-points, 115 bands, k·p interpolation between the k-points): 78 s on 4 vCPUs (AMD EPYC)."]}}